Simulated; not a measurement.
{"formula": "AgGeBO4", "space_group": "I-4", "property": "band gap under pressure", "method": {"name": "r²SCAN, from cells of slightly less and more volume with the shape and atoms relaxed, at 0 K", "program": "dft", "known_error": "In our tests of r²SCAN on nine mostly stiff crystals without moments, the gap's dE/d ln V was on average 1.0 eV from the measured one and its dE/dP 7 meV per GPa, though a soft crystal's error per GPa can be many times that."}, "notes": ["The remaining notes are on the crystal's structure and ground state.", "r²SCAN puts Cu's and Ag's filled d levels too high, so such a compound's gap is typically 0.8 to 1.5 eV too narrow, and can close."], "caution": "Some of these results are doubtful; see the notes after them.", "values": {"gap_slope_with_pressure_meV_per_GPa": -2.8, "gap_slope_with_log_volume_eV": 0.36, "least_direct_gap_slope_with_log_volume_eV": -0.8, "hydrostatic_bulk_modulus_GPa": 126}, "structure": {"cell": {"a": 4.872, "c": 7.034}, "sites": [["Ag", "2a", 0, 0, 0], ["Ge", "2b", 0, 0, 0.5], ["B", "2c", 0, 0.5, 0.25], ["O", "8g", 0.1214, 0.2767, 0.3646]], "relaxed_in": "r²SCAN", "starting_structure": "a calculated one from the Open Quantum Materials Database"}, "ground_state": {"method": "r²SCAN", "program": "dft", "energy_above_hull_meV_per_atom": 47, "band_gap_eV": 2.27, "magnetic_order": "none"}, "notes_on_the_results": {"notes": ["With 2% less and more volume (steps of 0.02 in ln V), and the shape and atoms relaxed, the pressure changes by +2.62 and −2.41 GPa, which is a bulk modulus of 126 GPa. Each 1% of volume changes a by 0.31% and c by 0.38%.", "The r²SCAN gap changes by −7 meV when squeezed and by +7 meV when stretched, so dE/d ln V is 0.36 eV and dE/dP is −2.8 meV per GPa.", "The least direct gap changes by +17 meV when squeezed and by −15 meV when stretched, so its dE/d ln V is −0.80 eV and its dE/dP is 6.3 meV per GPa.", "A slope of under 1 eV in the volume is within the method's error, so even its sign is unsure."]}, "run_times": {"this_property": ["r²SCAN relaxation in a fixed cell, 5 runs (7 atoms, 432 k-points): from 12 s (1 step) to 20 s (4 steps) on 4 vCPUs (AMD EPYC), summing to 76 s.", "r²SCAN single point with band energies, 3 runs (7 atoms, 5×5×5 k-mesh, bands at 43 k-points): 7 s each on 4 vCPUs (AMD EPYC), summing to 21 s.", "Together these used 6.5 vCPU-minutes."]}}